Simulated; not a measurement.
{"formula": "Na2YbGeO4", "space_group": "I-42m", "property": "effective masses", "method": {"name": "r²SCAN without spin–orbit coupling or phonons, as the bare bands' conductivity masses, averaged over each edge's carriers at 300 K", "program": "The DFT code and BoltzTraP2 26.3.1", "known_error": "Our tests don't cover masses that fail their checks, or that are from a gap under 0.1 eV."}, "notes": ["Carrier masses, by BoltzTraP2 on the DFT code's bands in r²SCAN without spin–orbit coupling, whose gap is 0.05 eV. They are averaged over the carriers in all of a band edge's valleys at 300 K, with one relaxation time. The figures in these notes are only a guide, and aren't given as values.", "Values are capped at 50 mₑ. A heavier mass is only rough, and the interpolation's noise can make it far too light.", "r²SCAN puts ytterbium's filled 4f states too high, so the holes here may be theirs where a real crystal's aren't.", "The remaining notes are on the crystal's structure and ground state.", "r²SCAN binds trivalent Yb too weakly, by about 0.6 eV for each Yb atom beyond its usual error, and divalent YbCl₂ by 0.4, in our tests against measurement.", "r²SCAN puts ytterbium's filled 4f states too high, so the real gap may be much wider than r²SCAN's."], "caution": "Some of these results are doubtful; see the notes after them.", "structure": {"cell": {"a": 4.815, "c": 10.295}, "sites": [["Na", "4d", 0, 0.5, 0.25], ["Yb", "2a", 0, 0, 0], ["Ge", "2b", 0, 0, 0.5], ["O", "8i", 0.2108, 0.2108, 0.3979]], "relaxed_in": "r²SCAN", "starting_structure": "a calculated one from the Alexandria database"}, "values": {"electron_mass_mₑ": null, "hole_mass_mₑ": null}, "ground_state": {"method": "r²SCAN", "program": "dft", "energy_above_hull_meV_per_atom": 146, "magnetic_order": "none"}, "notes_on_the_results": {"notes": ["Electrons, whose edge lies at Γ: 1.55 mₑ in the ab plane and 1.98 along c, with a harmonic mean of 1.67. Their density-of-states mass, with all bands and valleys, is 1.95 mₑ. At the edge's own wavevector, the next band lies 2.88 eV higher. Among the states within 0.1 eV of the edge, that vertical distance falls to about 2.66 eV.", "Holes, whose edge lies at Γ: 250 mₑ in the ab plane and 3300 along c, with a harmonic mean of 360. Their density-of-states mass, with all bands and valleys, is 81 mₑ. Two bands meet at the edge, to within 5 meV.", "With a gap under 0.1 eV the masses are unsure, since a slight error in the levels could close it, or change a light mass greatly.", "The remaining notes are on the crystal's structure and ground state.", "Spin–orbit coupling takes the ground state's density of states at the Fermi level from 0.00 to 2.64 per eV per atom."]}, "run_times": {"this_property": ["r²SCAN single point with band energies, 3 runs (8 atoms, 400 k-points): from 9 s (bands at 50 k-points) to 15 s (bands at 118 k-points) on 4 vCPUs (AMD EPYC), summing to 38 s.", "r²SCAN single point with band energies, 2 runs (8 atoms, 400 k-points, bands at 320 k-points): 11 to 13 s each on 16 vCPUs (AMD EPYC).", "BoltzTraP2, band interpolation and Boltzmann transport (8 atoms, 8 bands, 295 irreducible k-points): 7 s on 4 vCPUs (Intel Xeon).", "Together these used 9.4 vCPU-minutes."]}}